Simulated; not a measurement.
{"formula": "NaMgF3", "space_group": "Pnma", "property": "a first look at the mean thermal expansion and, from orthorhombic up, each axis's", "method": {"name": "quasi-harmonic phonons in a learned potential, starting from the crystal as relaxed in r²SCAN", "program": "the learned potential PET-MAD", "settings": {"potential": "PET-MAD"}, "run_in": "PET-MAD", "by_quantity": ["bulk modulus: PET-MAD, Reuss's bound at 300 K, on a structure that the potential relaxed and DFT didn't", "Grüneisen parameter: PET-MAD, quasi-harmonic to first order, on a structure that the potential relaxed and DFT didn't, at 300 K", "heat capacity: PET-MAD, quasi-harmonic to first order, at constant pressure, on a structure that the potential relaxed and DFT didn't, at 300 K", "linear thermal expansion: PET-MAD, quasi-harmonic to first order, on a structure that the potential relaxed and DFT didn't, at 300 K; a mean over directions"], "in_general": "The potential, not DFT, relaxes the crystal, whose phonons are calculated with it pulled and pushed. Grüneisen's relation gives the expansion, at the volume of 0 K. A potential's phonons can change erratically with strain. Which axis expands most is often wrong. The potential gives the forces and stresses. Our own scripts relax the crystal and take its compliance and force constants by finite differences, phonopy interpolates those, and the scripts sum over the modes.", "caveats": ["The phonons are on a dense mesh, with the crystal pulled and pushed a little. The axes are those of its cell in Pnma, with a = 5.48, b = 7.62 and c = 5.31 Å. The values along them are very unsure: the length of our pulls alone can part two equivalent directions by 10 × 10⁻⁶/K, as it did when hcp Zr was treated as orthorhombic. It leaves out electrons, spins, defects, melting and other changes of phase, and any anharmonicity beyond the modes' shift with strain.", "This first-order formula was chosen here over the full quasi-harmonic one because it matched measured expansions better, and this crystal may have been among those compared."]}, "values": {"mean_linear_thermal_expansion_at_300_K_by_a_learned_potential_in_10⁻⁶/K": 21.4, "mean_linear_thermal_expansion_from_300_to_1000_K_by_a_learned_potential_in_10⁻⁶/K": null, "mean_Grüneisen_parameter_at_300_K_by_a_learned_potential": 1.54, "thermal_pressure_coefficient_at_300_K_by_a_learned_potential_in_MPa/K": 4.81, "Reuss_bulk_modulus_at_300_K_by_a_learned_potential_in_GPa": "71.7 (and 79.2 at 0 K without vibrations)", "heat_capacity_at_constant_pressure_at_300_K_by_a_learned_potential_in_J/(K·mol_of_atoms)": 21.8, "thermal_expansion_along_a_at_300_K_by_a_learned_potential_in_10⁻⁶/K": 8.0, "thermal_expansion_along_b_at_300_K_by_a_learned_potential_in_10⁻⁶/K": 23.2, "thermal_expansion_along_c_at_300_K_by_a_learned_potential_in_10⁻⁶/K": 33.0}, "structure": {"cell": {"a": 5.483, "b": 7.623, "c": 5.319}, "sites": [["Na", "4c", 0.0524, 0.25, 0.486], ["Mg", "4a", 0, 0, 0], ["F", "4c", 0.469, 0.25, 0.5951], ["F", "8d", 0.204, 0.5498, 0.7011]], "relaxed_in": "r²SCAN", "starting_structure": "a measured one from the Crystallography Open Database"}, "notes_on_the_results": {"notes": ["Thermal expansion, quasi-harmonic to first order, in the learned potential PET-MAD, which learned r²SCAN. The potential itself relaxed the crystal, to 11.09 Å³ per atom, and every value here is for that structure, which DFT didn't relax. The phonons are on a dense mesh, with the crystal pulled and pushed a little. The axes are those of its cell in Pnma, with a = 5.48, b = 7.62 and c = 5.31 Å. The values along them are very unsure: the length of our pulls alone can part two equivalent directions by 10 × 10⁻⁶/K, as it did when hcp Zr was treated as orthorhombic. It leaves out electrons, spins, defects, melting and other changes of phase, and any anharmonicity beyond the modes' shift with strain.", "At 300 K the mean linear coefficient is 21.4 × 10⁻⁶/K: 8.0 along a, 23.2 along b and 33.0 along c. The mean coefficient is 10.1 at 100 K, 18.2 at 200 K, 22.8 at 400 K and 23.5 at 500 K. By 700 K its length along an axis has changed by over 1.7%, beyond which this first-order theory isn't trusted. At face value, and if the crystal stays solid, it gives an average of 23.8 from 300 to 1000 K, which isn't counted as a result. The modes and the stiffness are kept as at 0 K, so a real crystal's coefficient usually rises further when hot.", "At 300 K the coefficient is the mean Grüneisen parameter, 1.54, times the heat capacity, 3.13 J/(K cm³), over three times the bulk modulus, 75.0 GPa by Reuss's bound, all at the volume that zero-point motion gives at 0 K. The first two multiply to the thermal pressure coefficient, by which the pressure rises at fixed volume: 4.81 MPa/K.", "The lowest third of the modes, at 139 cm⁻¹ on average and with 53% of their kinetic energy on F, have a Grüneisen parameter of 1.58, and add 8.3 × 10⁻⁶/K to the mean coefficient. For the middle third (257 cm⁻¹, 67% on F) those are 1.67 and 8.0, and for the highest (435 cm⁻¹, 61% on F) 1.31 and 5.0.", "If the cell were held, the thermal pressure would grow by 3.88 along a, 4.89 along b and 5.46 along c, in MPa/K. The compliances that turn that into strain, at the volume of 0 K, are S₁₁ = 8.91, S₂₂ = 7.97, S₃₃ = 9.86, S₁₂ = −1.74, S₁₃ = −3.30 and S₂₃ = −1.66 per TPa.", "Zero-point motion changes the static crystal's volume by +1.43%, and warming to 300 K by a further +1.16%. That takes the bulk modulus from the static crystal's 79.2 GPa to 71.7. The heat capacity at 300 K is 21.2 J/(K·mol of atoms) at constant volume, and 21.8 at constant pressure."]}, "run_times": {"this_calculation": ["The learned potential PET-MAD, relaxation (20 atoms): 20 s on 4 vCPUs (AMD EPYC).", "The learned potential PET-MAD, relaxation, and quasi-harmonic phonons in supercells (20-atom unit cell): 8.5 min on 4 vCPUs (AMD EPYC).", "Together these used 35 vCPU-minutes."]}}